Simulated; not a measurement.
{"formula": "Nb4WIr5", "space_group": "P4/mmm", "property": "plasma frequency and Fermi velocity", "method": {"name": "r²SCAN", "program": "The DFT code and BoltzTraP2 26.3.1", "known_error": "In our tests on 28 metals, its plasma frequencies missed the measured ones by 13% in the median and were mostly too high, most of all in the magnets Fe and FeSn, at 1.7 and 2.6 times the measured."}, "notes": ["BoltzTraP2 interpolated the bands from 5780 irreducible k-points. The sums over the Fermi surface are at 300 K, without spin–orbit coupling. The plasma frequency is Drude's, unscreened. All electrons are taken to have one mean free path λ, which isn't calculated. Correlations that make electrons heavier are left out."], "values": {"plasma_frequency_eV": 7.23, "rms_fermi_velocity_1e5_m_per_s": 6.47, "resistivity_times_mean_free_path_1e-16_ohm_m2": 6.53, "lowest_plasma_frequency_eV": 6.25, "highest_plasma_frequency_eV": 7.67, "resistivity_times_mean_free_path_along_best_axis_1e-16_ohm_m2": 5.63, "resistivity_times_mean_free_path_along_worst_axis_1e-16_ohm_m2": 9.59}, "structure": {"cell": {"a": 2.836, "c": 19.445}, "sites": [["Nb", "2g", 0, 0, 0.1998], ["Nb", "2g", 0, 0, 0.3998], ["W", "1a", 0, 0, 0], ["Ir", "1d", 0.5, 0.5, 0.5], ["Ir", "2h", 0.5, 0.5, 0.0957], ["Ir", "2h", 0.5, 0.5, 0.2997]], "relaxed_in": "r²SCAN", "starting_structure": "a calculated one from the Alexandria database"}, "ground_state": {"method": "r²SCAN", "program": "dft", "energy_above_hull_meV_per_atom": 25, "magnetic_order": "none"}, "notes_on_the_results": {"notes": ["The plasma frequency is 7.67 eV in the ab plane and 6.25 along c, with a root mean square of 7.23. On their own k-mesh, these sums have 0.75 states per eV and atom at the Fermi level.", "The resistivity times λ is 5.63 × 10⁻¹⁶ Ω m² in the ab plane and 9.59 along c, with a harmonic mean of 6.53."]}, "run_times": {"this_property": ["r²SCAN single point with band energies (10 atoms, 288 k-points, bands at 70 k-points): 17 s on 4 vCPUs (AMD EPYC).", "r²SCAN single point with band energies, 17 runs (10 atoms, 288 k-points): from 9 s (bands at 155 k-points) to 25 s (bands at 964 k-points) on 16 vCPUs, summing to 5.2 min.", "BoltzTraP2, band interpolation and Boltzmann transport, 5 runs (10 atoms, 15 bands): from 13 s (70 irreducible k-points) to 48 s (2,208 irreducible k-points) on 4 vCPUs (Intel Xeon), summing to 1.9 min.", "BoltzTraP2, band interpolation and Boltzmann transport (10 atoms, 15 bands, 5,780 irreducible k-points): 3.2 min on 32 vCPUs (AMD EPYC).", "Together these used 3.2 vCPU-hours."]}}